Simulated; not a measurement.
{"material": "amorphous SiO₂/largely crystalline HfO₂ with an oxide layer of Sc, at 10.9×10¹⁴ cations/cm²", "family": "thinner and thicker dipole layers between amorphous silica and largely crystalline hafnia", "design": {"dopant": "Sc", "codopant": null, "share": 50, "cations": 12}, "added_cations_1e14_per_cm2": {"Sc": 10.88}, "method": "Learned potentials made this structure. NEP89 quenched the two films, and PET-MAD relaxed them, and then, with every mass set to 25 u, melted the middle of the stack at 5000 K, held it at 3200 K for 4.5 ps, cooled it to 1400 K in 9 ps and then to 100 K, and relaxed it. r²SCAN at 500 eV (PAW, Γ point, dipole correction) then relaxed it for up to 12 steps, towards 0.12 eV/Å. Atoms tagged 0 stayed where the potentials put them, and those tagged 2 moved as one body. The undoped stacks' and crystalline oxides' values were calculated beforehand in the DFT code, with the same PAW files. A threshold shift is the vacuum step of a blank, which is the same stack with a layer of HfO₂, less this stack's. The blank's layer has as many cations as this one. What HSE06 adds to the blank is taken from a blank with eight. No cell was tested for whether bonds still join the silica to the hafnia.", "check_against_measurements": "At this dose the method failed its check. With La, Al and Y, mean shifts from the blank were 0.37 V off, where predicting no shift gives 0.29, though the three came out in the measured order. From the stack with no layer, which wasn't the check's zero, they were 0.20 V off. The measured values were interpolated or scaled from other doses, and the other elements and quantities are unchecked at this one. Measured with Sc alone, in other stacks: −0.05 V for a whole film of its oxide, with fixed charge taken out (Adachi et al., ECS Transactions 11(4), 157, 2007).", "limits": "There is no silicon channel, gate metal or fixed charge, and the layer was put at the interface by hand. The potentials have no explicit long-range electrostatics. PET-MAD's energies favour large dipoles more than r²SCAN's do, so it probably exaggerates differences between layers. The slab's free faces can set its gap. The melt's height is fixed by an assumed volume for each oxide, which the added thickness mostly repeats.", "note": "This is one small glass. Its step scatters from glass to glass by 0.6 to 1.2 V, depending on the layer, so only the mean of many is a prediction. A state's shares are as the DFT code divides it among the atoms, and another division would give other shares.", "zero_of_the_shifts": "The blank only adds HfO₂ to HfO₂, which should shift nothing, yet its vacuum step lies 0.41 ± 0.05 V from that of the stack with no layer, for an unknown cause. So the zero of these shifts is unsure by about that much, and those from the blank were mostly more negative than the measured ones. This layer's mean shift is negative from the blank and positive from the stack with no layer, so the calculation doesn't show which way it moves a threshold.", "threshold_shift_of_all_cells_V": {"mean": -0.152, "standard_error": 0.078, "cells": 127, "mean_from_the_stack_with_no_layer": 0.263}, "left_out_of_the_mean_because": "the gap was under 0.2 eV", "r2SCAN": {"vacuum_step_hafnia_less_silica_eV": -2.891, "slab_gap_eV": 0.048, "highest_filled_state_shares": {"Si": 0.05, "O": 0.95, "Hf": 0.0, "Sc": 0.0}, "lowest_empty_state_shares": {"Si": 0.0, "O": 0.24, "Hf": 0.03, "Sc": 0.73}, "threshold_shift_V": 1.228, "largest_force_left_eV_per_angstrom": 0.067, "dopants": {"Sc": {"effective_coordination_number": 5.17, "oxygen_bond_angstrom": 2.099, "share_of_its_oxygens_on_Si": 0.32, "share_of_its_oxygens_on_Hf": 0.59}}, "Si_O_Si_bridges": 42, "oxygens_on_one_Si": 12, "O_O_bonds": 0}, "structure_from_the_learned_potentials": {"cell_angstrom": [10.5, 10.5, 30.0], "elements": "Si O O Si O O O O O O O O O O Si O O O O Si O Si O Si O O O Si O O Si O Si Si O O O O O Si O O Si Si Si Si Si O O O O O O Si Si O O O Si Si Si Si O O O O O O Si Si O O O O O Hf O O Hf Hf O O O Hf Hf O Hf O Hf O O Hf O O O O O O O O O O Hf Hf O Hf O Hf Hf Hf O O Hf O O O O O O O O Hf O O O O O O Hf O O Hf O Hf Hf O Hf O Hf Hf Hf O O O Sc O Sc O O O O Sc Sc O Sc Sc O O O Sc O O O Sc O Sc O O O Sc O Sc Sc O", "tags": "011000001100101101111111010100100110011011101011111001101100001100000110122221121212221222111222221221211121111121112211121121211222111122212122111111111111111111111111111111", "positions_angstrom": [[5.218, 5.362, 8.098], [1.424, 6.716, 12.242], [8.257, 4.628, 10.194], [4.324, 3.213, 6.209], [1.137, 1.319, 6.025], [6.629, 0.207, 6.228], [0.399, 10.289, 8.179], [4.559, 6.758, 7.539], [2.551, 4.532, 9.902], [2.482, 1.211, 12.732], [2.836, 3.386, 5.568], [2.194, 7.564, 6.755], [0.986, 8.478, 10.124], [7.838, 1.337, 8.345], [1.535, 3.332, 9.407], [10.343, 6.223, 9.983], [4.456, 1.588, 6.338], [9.005, 9.05, 9.894], [9.722, 4.786, 12.388], [8.987, 1.274, 12.888], [5.14, 5.16, 9.716], [4.374, 9.853, 9.526], [3.61, 0.381, 10.498], [6.132, 0.855, 13.958], [0.028, 6.51, 5.607], [7.374, 9.761, 17.269], [10.154, 7.907, 7.76], [0.483, 7.242, 11.038], [5.563, 3.87, 5.333], [4.366, 4.037, 7.632], [1.488, 1.078, 14.005], [4.326, 9.26, 6.387], [7.028, 4.199, 6.035], [9.575, 4.984, 9.259], [9.766, 7.793, 12.055], [3.38, 8.829, 8.751], [7.637, 2.713, 6.243], [5.194, 8.922, 10.579], [4.11, 2.907, 11.262], [1.472, 2.885, 6.304], [4.147, 5.277, 12.049], [9.22, 10.362, 12.162], [5.704, 9.01, 12.111], [0.607, 7.782, 6.437], [3.991, 4.471, 10.653], [0.201, 0.11, 6.558], [8.728, 8.976, 11.496], [7.202, 4.361, 12.783], [5.343, 2.239, 14.064], [1.149, 4.981, 14.455], [7.265, 8.543, 11.983], [1.792, 2.91, 7.895], [9.182, 0.542, 6.246], [7.652, 5.109, 14.236], [8.468, 4.045, 11.711], [9.522, 5.233, 7.656], [4.763, 8.169, 13.188], [1.73, 2.119, 10.444], [10.381, 8.952, 8.992], [7.81, 1.194, 6.743], [5.103, 0.162, 6.78], [3.623, 8.076, 7.326], [10.499, 3.709, 9.542], [8.648, 2.432, 11.82], [5.194, 0.178, 8.387], [0.514, 9.245, 5.723], [6.644, 5.122, 7.33], [0.252, 3.848, 5.831], [9.777, 5.136, 6.069], [3.024, 1.642, 11.26], [10.412, 1.666, 13.682], [8.309, 4.967, 5.347], [2.046, 9.904, 19.026], [5.496, 8.6, 22.842], [5.497, 5.881, 22.658], [2.0, 7.135, 24.239], [1.998, 5.882, 22.658], [5.218, 2.007, 18.56], [9.17, 5.948, 20.485], [5.494, 1.88, 24.231], [5.399, 9.845, 18.939], [3.744, 0.587, 24.596], [3.742, 10.017, 21.059], [7.245, 9.718, 23.128], [0.246, 4.473, 23.145], [1.994, 3.355, 22.849], [10.197, 6.208, 13.72], [7.243, 3.027, 24.665], [8.993, 1.88, 24.234], [8.996, 3.358, 22.852], [7.353, 4.9, 17.381], [3.658, 3.461, 19.071], [7.086, 1.992, 20.428], [7.245, 8.282, 24.661], [1.99, 0.631, 22.644], [9.0, 5.886, 22.664], [8.993, 0.633, 22.645], [1.998, 8.602, 22.841], [0.197, 4.8, 21.113], [0.244, 3.026, 24.667], [5.494, 0.629, 22.644], [8.995, 7.468, 18.77], [3.746, 4.47, 23.138], [2.046, 0.752, 20.537], [2.174, 2.049, 18.42], [5.464, 5.875, 20.548], [3.748, 8.283, 24.66], [2.01, 5.926, 20.576], [7.07, 3.142, 18.566], [0.316, 3.202, 18.618], [6.472, 7.281, 19.698], [3.654, 4.519, 17.183], [5.497, 7.134, 24.24], [9.098, 10.145, 19.128], [3.639, 7.028, 19.924], [3.685, 2.017, 20.598], [7.243, 0.585, 24.6], [3.749, 5.838, 24.612], [1.687, 7.667, 17.756], [1.878, 4.485, 19.212], [0.279, 9.948, 20.969], [3.747, 9.718, 23.124], [7.338, 4.987, 20.964], [5.453, 4.553, 19.001], [7.247, 5.839, 24.618], [7.209, 1.883, 16.999], [8.997, 8.604, 22.85], [7.253, 9.948, 20.92], [8.978, 1.037, 20.592], [5.496, 3.354, 22.846], [0.254, 5.839, 24.621], [1.993, 1.88, 24.232], [9.406, 4.754, 18.916], [5.341, 0.761, 20.489], [7.344, 8.915, 19.103], [8.936, 2.221, 18.829], [0.248, 9.72, 23.126], [0.241, 0.585, 24.601], [8.999, 7.137, 24.246], [0.283, 8.812, 19.108], [7.246, 4.472, 23.143], [0.16, 9.875, 17.153], [3.744, 3.028, 24.661], [0.251, 8.283, 24.66], [5.722, 0.455, 17.16], [10.481, 2.01, 16.877], [4.322, 8.712, 15.381], [7.783, 1.109, 13.98], [4.751, 7.436, 16.891], [0.345, 1.987, 20.4], [3.538, 9.968, 16.767], [1.022, 8.482, 15.96], [9.201, 5.733, 17.136], [10.242, 7.028, 15.639], [3.242, 6.65, 13.253], [3.563, 8.51, 18.468], [8.951, 4.465, 15.031], [5.661, 10.349, 15.156], [2.596, 7.565, 14.998], [5.402, 5.488, 16.854], [3.744, 4.665, 20.993], [0.501, 4.569, 16.928], [0.46, 7.23, 20.391], [8.906, 0.696, 17.313], [1.416, 10.146, 14.72], [2.287, 5.594, 16.095], [8.188, 6.577, 13.939], [6.239, 4.99, 14.993], [1.944, 2.102, 15.183], [1.787, 0.754, 16.902], [5.759, 0.07, 12.578], [0.219, 3.378, 15.293], [4.991, 4.084, 13.607], [3.763, 5.293, 14.638]]}, "structure_after_r2SCAN": {"cell_angstrom": [10.5, 10.5, 30.0], "elements": "Si O O Si O O O O O O O O O O Si O O O O Si O Si O Si O O O Si O O Si O Si Si O O O O O Si O O Si Si Si Si Si O O O O O O Si Si O O O Si Si Si Si O O O O O O Si Si O O O O O Hf O O Hf Hf O O O Hf Hf O Hf O Hf O O Hf O O O O O O O O O O Hf Hf O Hf O Hf Hf Hf O O Hf O O O O O O O O Hf O O O O O O Hf O O Hf O Hf Hf O Hf O Hf Hf Hf O O O Sc O Sc O O O O Sc Sc O Sc Sc O O O Sc O O O Sc O Sc O O O Sc O Sc Sc O", "tags": "011000001100101101111111010100100110011011101011111001101100001100000110122221121212221222111222221221211121111121112211121121211222111122212122111111111111111111111111111111", "positions_angstrom": [[5.218, 5.362, 8.098], [1.578, 6.808, 12.138], [8.343, 4.707, 10.214], [4.324, 3.213, 6.209], [1.137, 1.319, 6.025], [6.629, 0.207, 6.228], [0.399, 10.289, 8.179], [4.559, 6.758, 7.539], [2.587, 4.537, 9.914], [2.704, 1.314, 12.676], [2.836, 3.386, 5.568], [2.194, 7.564, 6.755], [1.041, 8.544, 10.08], [7.838, 1.337, 8.345], [1.577, 3.334, 9.404], [10.44, 6.248, 9.935], [4.456, 1.588, 6.338], [9.024, 9.027, 9.901], [9.902, 4.816, 12.386], [9.212, 1.317, 12.814], [5.178, 5.199, 9.712], [4.423, 9.824, 9.498], [3.663, 0.294, 10.528], [6.337, 0.97, 13.809], [0.028, 6.51, 5.607], [7.64, 10.136, 17.148], [10.154, 7.907, 7.76], [0.597, 7.279, 10.95], [5.563, 3.87, 5.333], [4.366, 4.037, 7.632], [1.728, 1.181, 13.931], [4.326, 9.26, 6.387], [7.028, 4.199, 6.035], [9.639, 5.004, 9.238], [9.886, 7.808, 12.015], [3.38, 8.829, 8.751], [7.637, 2.713, 6.243], [5.333, 8.921, 10.512], [4.242, 2.88, 11.084], [1.472, 2.885, 6.304], [4.203, 5.228, 12.04], [9.416, 10.365, 12.155], [5.839, 9.115, 12.028], [0.607, 7.782, 6.437], [4.05, 4.456, 10.612], [0.201, 0.11, 6.558], [8.834, 9.004, 11.498], [7.414, 4.362, 12.778], [5.537, 2.344, 13.978], [1.454, 5.17, 14.282], [7.386, 8.591, 12.035], [1.792, 2.91, 7.895], [9.182, 0.542, 6.246], [7.889, 5.107, 14.212], [8.656, 4.068, 11.676], [9.522, 5.233, 7.656], [4.866, 8.329, 13.111], [1.814, 2.099, 10.404], [10.381, 8.952, 8.992], [7.81, 1.194, 6.743], [5.103, 0.162, 6.78], [3.623, 8.076, 7.326], [10.552, 3.737, 9.588], [8.896, 2.466, 11.739], [5.194, 0.178, 8.387], [0.514, 9.245, 5.723], [6.644, 5.122, 7.33], [0.252, 3.848, 5.831], [9.777, 5.136, 6.069], [3.15, 1.645, 11.157], [10.63, 1.7, 13.629], [8.309, 4.967, 5.347], [2.291, 10.397, 18.831], [5.788, 9.144, 22.669], [5.789, 6.425, 22.484], [2.291, 7.68, 24.066], [2.29, 6.426, 22.484], [5.432, 2.417, 18.393], [9.495, 6.451, 20.301], [5.786, 2.424, 24.058], [5.624, 10.311, 18.779], [4.036, 1.131, 24.422], [4.0, 10.504, 20.88], [7.537, 10.262, 22.955], [0.538, 5.017, 22.972], [2.285, 3.899, 22.676], [10.426, 6.323, 13.586], [7.535, 3.572, 24.492], [9.285, 2.424, 24.06], [9.288, 3.903, 22.679], [7.619, 5.263, 17.247], [3.93, 3.902, 18.952], [7.321, 2.487, 20.252], [7.537, 8.826, 24.488], [2.281, 1.176, 22.471], [9.292, 6.431, 22.49], [9.285, 1.177, 22.471], [2.29, 9.146, 22.668], [0.507, 5.271, 20.945], [0.536, 3.571, 24.494], [5.786, 1.174, 22.47], [9.208, 8.078, 18.966], [4.038, 5.014, 22.965], [2.321, 1.253, 20.354], [2.441, 2.461, 18.356], [5.743, 6.369, 20.339], [4.04, 8.828, 24.487], [2.295, 6.398, 20.398], [7.266, 3.527, 18.361], [0.611, 3.651, 18.488], [6.542, 7.744, 19.255], [3.952, 4.825, 17.047], [5.789, 7.678, 24.067], [9.347, 10.71, 18.987], [3.902, 7.503, 19.788], [3.967, 2.507, 20.503], [7.535, 1.13, 24.427], [4.041, 6.383, 24.439], [1.91, 8.086, 17.692], [2.174, 4.957, 19.024], [0.577, 10.451, 20.81], [4.039, 10.263, 22.951], [7.634, 5.577, 20.775], [5.718, 4.984, 18.852], [7.539, 6.383, 24.445], [7.439, 2.226, 16.837], [9.289, 9.149, 22.677], [7.489, 10.444, 20.777], [9.222, 1.592, 20.418], [5.788, 3.898, 22.673], [0.546, 6.384, 24.448], [2.285, 2.424, 24.059], [9.854, 5.358, 18.682], [5.592, 1.237, 20.31], [7.57, 9.38, 18.989], [9.177, 2.812, 18.662], [0.54, 10.265, 22.953], [0.533, 1.13, 24.428], [9.291, 7.681, 24.073], [0.513, 9.288, 19.024], [7.538, 5.017, 22.97], [0.345, 10.173, 17.017], [4.036, 3.572, 24.488], [0.543, 8.827, 24.486], [5.94, 0.792, 16.96], [10.794, 2.301, 16.818], [4.408, 9.0, 15.206], [7.982, 1.217, 13.88], [4.884, 7.773, 16.722], [0.594, 2.478, 20.265], [3.804, 10.337, 16.642], [1.185, 8.701, 15.888], [9.485, 5.867, 16.775], [10.464, 7.195, 15.501], [3.401, 6.768, 13.16], [3.855, 8.925, 18.317], [9.199, 4.48, 15.018], [5.901, 10.477, 15.024], [2.723, 7.732, 14.891], [5.637, 5.855, 16.698], [4.036, 5.16, 20.828], [0.841, 4.796, 16.712], [0.792, 7.725, 20.29], [9.149, 1.095, 17.145], [1.744, 10.259, 14.646], [2.558, 5.848, 15.953], [8.406, 6.589, 13.956], [6.477, 5.01, 14.966], [2.197, 2.253, 15.063], [2.042, 1.02, 16.902], [5.937, 0.193, 12.437], [0.565, 3.536, 15.137], [5.203, 4.208, 13.577], [4.092, 5.575, 14.594]]}, "run_times": ["melt and quench of 2 cells with the learned potential PET-MAD, 64 runs (174 atoms): 2,165 to 7,647 s each on 4 vCPUs (AMD EPYC, Intel Xeon).", "r²SCAN relaxation, 128 runs (174 atoms): 92 to 1,336 s each on 16 vCPUs (AMD EPYC, Intel Xeon).", "HSE06 single point, 4 runs (174 atoms): 486 to 856 s each on 16 vCPUs (AMD EPYC, Intel Xeon)."]}